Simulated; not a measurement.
{"formula": "BiCrHfO6", "space_group": "P4_2nm", "property": "magnetic ground state among collinear orders", "method": {"name": "r²SCAN+U (U = 1 eV on Cr)", "program": "dft", "known_error": "On oxides and halides with a U in our tests, it told rightly whether a magnet has a net moment or is an antiferromagnet in 158 of 184, missed measured ordered moments by 0.3 μB on average, and gave an order to 10 of 11 that really have none. Its competing phases and elements may have used any of our builds. Put on one zero, their energies agreed within 0.13 meV per atom in nine of ten, but about one magnetic run in fifty ended in another state."}, "notes": ["The moments are spins alone, and a site's is that within a sphere whose radius is about 0.4 of its atom's shortest bond.", "The values with spin–orbit coupling rest on a further run, with no atom moved and the spins started along c. All the others leave it out.", "In our tests on oxides, the gap in r²SCAN with a U missed measured ones by 0.5 eV on average, and was about as often too wide as too narrow."], "caution": "Some of these results are doubtful; see the notes after them.", "values": {"magnetic_order": "antiferromagnetic", "kind_of_order_is_decided_in_this_method": true, "net_moment_μB_per_formula_unit": 0.0, "site_moments_μB": {"Cr": [2.41, -2.41]}, "with_spin_orbit": {"sizes_of_spin_moments_μB": {"Cr": 2.41}}, "without_it_on_the_same_k_points": {"sizes_of_spin_moments_μB": {"Cr": 2.41}}, "list_of_orders": [{"order": "the ground state's order (spins opposed in all of the Cr–Cr pairs at 4.77 Å and half at 5.85 Å)", "energy_meV_per_magnetic_atom": -10.4}, {"order": "spins opposed in none of the Cr–Cr pairs at 4.77 Å and all at 5.85 Å", "energy_meV_per_magnetic_atom": -9.8}, {"order": "spins opposed in half of the Cr–Cr pairs at 4.77 Å and half at 5.85 Å", "energy_meV_per_magnetic_atom": -7.9}, {"order": "spins opposed in none of the Cr–Cr pairs at 4.77 Å and half at 5.85 Å", "energy_meV_per_magnetic_atom": -5.2}, {"order": "parallel spins", "energy_meV_per_magnetic_atom": 0}]}, "structure": {"cell": {"a": 4.774, "c": 9.553}, "sites": [["Bi", "2a", 0, 0, 0], ["Cr", "2a", 0, 0, 0.3336], ["Hf", "2a", 0, 0, 0.6656], ["O", "4c", 0.1884, 0.1884, 0.4962], ["O", "4c", 0.1912, 0.1912, 0.1749], ["O", "4c", 0.203, 0.203, 0.8315]], "relaxed_in": "r²SCAN+U (U = 1 eV on Cr)", "starting_structure": "a calculated one from the Alexandria database"}, "ground_state": {"method": "r²SCAN+U", "program": "dft", "energy_above_hull_meV_per_atom": 115}, "notes_on_the_results": {"notes": ["By their coarse meshes of k-points, the list's energies can be several meV off.", "Spins are opposed in all of the Cr–Cr pairs at 4.77 Å and in half at 5.85 Å. The spins form (111) layers 1.6 Å apart, two up and two down.", "This is the lowest state found from eight collinear starts. The list's distances and energies, per Cr, are from rougher runs with fewer k-points, on the structure relaxed from parallel spins. With the full k-points, and relaxed only where that promised a gain, this state lies 10.4 meV per Cr below parallel spins. Relaxing this order promised next to no gain, so its structure is the one to which the parallel start relaxed. The list leaves out the state without moments, which lies at +2511."]}}